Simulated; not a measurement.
{"series": "Knocking atoms off bare Ge(100), with buckled dimers (p(2×2)), then modified (added O: 1 in the cell, or 0.8 per nm²), along the normal", "what_changes": "the kicked atoms", "about": "These values are gathered from the members' own records, and the series may have further members that aren't given here. A pair of members is compared in the methods that have both. The methods disagree on it if two put it in opposite orders, each by more than any stated margin, and it's otherwise too close to tell if one is within that margin. Signs are counted likewise. A percentage is null where the mean size is within the margin. Agreement between methods doesn't show that they're right.", "quantities": [{"quantity": "the least kick that takes it off, in eV", "methods_and_checks": ["Molecular dynamics in r²SCAN in VASP, on few k-points, with each threshold found to within 3%. Where surfaces are compared, each has one site, chosen for its few bonds to the host, and beside a foreign atom if any is. It needn't be the easiest site. A group's atoms all get the same velocity, and the threshold for a recoil of just one of them could be quite different. A sample was searched again in other functionals. Three thresholds in r²SCAN were checked against electron-beam damage. A threshold's largest part is the energy to free an atom, which was checked by 24 elements' cohesive energies, without zero-point or spin–orbit terms. In r²SCAN those are a mean of 0.36 eV (6%) off, and the differences between elements 0.51 eV (25%), of which 94% have the right sign. The three thresholds meet the marks that were set beforehand, but those differences miss theirs, of 20%, so a comparison between elemental solids is rough."], "members": [{"member": "Ge from atom 65, with 3 bonds to Ge and O", "note": "GeO leaves. After a weaker kick it comes back while moving fast sideways, and might then bounce off.", "r²SCAN": 6.0}, {"member": "GeO from atom 65, with 3 bonds to Ge", "note": "After a weaker kick it comes back while moving fast sideways, and might then bounce off.", "r²SCAN": 5.22}, {"member": "O from atom 72, with 2 bonds to Ge", "r²SCAN": 6.73}]}, {"quantity": "the frozen removal energy, in eV", "methods_and_checks": ["In VASP, on few k-points. The energy to take the kicked atoms far away with every atom frozen, theirs and the slab's, as single points on the r²SCAN structure. The slab and the free atoms are each neutral, and each the lowest that a few starting spins led to. The other methods start from r²SCAN's electronic states, and only rVV10 has long-range dispersion. Nothing relaxes, so it's more than a desorption energy. It can't be measured."], "members": [{"member": "Ge from atom 65, with 3 bonds to Ge and O", "r²SCAN": 5.76, "r²SCAN+rVV10": 5.91, "PBEsol": 5.79, "RPBE": 4.83, "HSE06": 5.91}, {"member": "GeO from atom 65, with 3 bonds to Ge", "r²SCAN": 4.45, "r²SCAN+rVV10": 4.63, "PBEsol": 4.2, "RPBE": 3.23, "HSE06": 4.62}, {"member": "O from atom 72, with 2 bonds to Ge", "r²SCAN": 6.13, "r²SCAN+rVV10": 6.18, "PBEsol": 6.55, "RPBE": 5.65, "HSE06": 5.88}], "agreement": {"margin": 0.1, "all methods": {"on_each_member's_sign": {"agree": 3, "disagree": 0}, "on_each_pair's_order": {"agree": 2, "disagree": 0, "too_close_to_tell": 1}}, "r²SCAN+rVV10 against r²SCAN": {"on_each_member's_sign": {"agree": 3, "disagree": 0}, "on_each_pair's_order": {"agree": 3, "disagree": 0}, "mean_difference": 0.127, "mean_absolute_difference_as_percent_of_the_mean_size": 2.3, "mean_absolute_difference_in_changes_between_members_as_percent_of_their_mean_size": 7.7}, "PBEsol against r²SCAN": {"on_each_member's_sign": {"agree": 3, "disagree": 0}, "on_each_pair's_order": {"agree": 3, "disagree": 0}, "mean_difference": 0.0667, "mean_absolute_difference_as_percent_of_the_mean_size": 4.3, "mean_absolute_difference_in_changes_between_members_as_percent_of_their_mean_size": 39.9}, "RPBE against r²SCAN": {"on_each_member's_sign": {"agree": 3, "disagree": 0}, "on_each_pair's_order": {"agree": 3, "disagree": 0}, "mean_difference": -0.877, "mean_absolute_difference_as_percent_of_the_mean_size": 16.1, "mean_absolute_difference_in_changes_between_members_as_percent_of_their_mean_size": 44.0}, "HSE06 against r²SCAN": {"on_each_member's_sign": {"agree": 3, "disagree": 0}, "on_each_pair's_order": {"agree": 2, "disagree": 0, "too_close_to_tell": 1}, "mean_difference": 0.0233, "mean_absolute_difference_as_percent_of_the_mean_size": 3.5, "mean_absolute_difference_in_changes_between_members_as_percent_of_their_mean_size": 25.0}}}]}